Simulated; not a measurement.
{"formula": "MgAgAuAl", "space_group": "F-43m", "property": "relaxed structure and formation energy", "method": {"name": "r²SCAN", "program": "our DFT code", "known_error": "On alloys and other crystals with few anions or none in our tests, it missed measured formation enthalpies by 0.05 eV per atom and volumes by 1.5% on average. Its competing phases and elements may have used any of our builds. Put on one zero, their energies agreed within 0.13 meV per atom in nine of ten, but about one magnetic run in fifty ended in another state."}, "notes": ["A learned potential took the relaxation's first steps, and DFT finished it. No distortion of lower symmetry was looked for, except any that an order of spins or orbitals brings, so the crystal may be unstable against one.", "The values with spin–orbit coupling rest on a further run, with no atom moved. All the others leave it out. In our tests on six compounds, our DFT code and VASP differed by 0.01 eV per atom on average in the coupling's effect on the formation energy.", "The hull is built from a list of measured and predicted phases of these elements, in the same method. Most of those were relaxed by a learned potential and then loosely by DFT, which in a few left the potential's cell as it was.", "In our tests the cohesive energies of 22 transition metals missed by 0.4 eV per atom on average, and a compound carries its elements' errors in proportion.", "The states at the Fermi level are averaged over about 0.1 eV.", "The formation energy is relative to hcp Mg, fcc Ag, fcc Au and fcc Al.", "Our list of phases has no other structure of this formula, so none was compared."], "structure": {"cell": {"a": 6.435}, "sites": [["Mg", "4a", 0, 0, 0], ["Ag", "4c", 0.25, 0.25, 0.25], ["Au", "4d", 0.75, 0.75, 0.75], ["Al", "4b", 0.5, 0.5, 0.5]], "relaxed_in": "r²SCAN", "before_relaxation": {"source": "a calculated one from the Alexandria database", "space_group": "F-43m", "cell": {"a": 6.496}, "sites": [["Mg", "4a", 0, 0, 0], ["Ag", "4c", 0.25, 0.25, 0.25], ["Au", "4d", 0.75, 0.75, 0.75], ["Al", "4b", 0.5, 0.5, 0.5]]}}, "values": {"formation_energy_eV_per_atom": -0.35, "energy_above_hull_meV_per_atom": 49, "cohesive_energy_eV_per_atom": 3.25, "band_gap_eV": 0.0, "states_at_fermi_level_per_eV_per_atom": 0.22, "unenhanced_sommerfeld_coefficient_mJ_per_K2_per_mol_of_atoms": 0.52, "density_g_per_cm3": 8.88, "volume_Å3_per_atom": 16.65, "magnetic_order": "none", "formation_energy_with_spin_orbit_eV_per_atom": -0.364, "band_gap_with_spin_orbit_eV": 0.0, "states_at_fermi_level_with_spin_orbit_per_eV_per_atom": 0.22, "dimensions_of_bonding": 3, "is_polar": false, "nearest_neighbours_Å": {"Ag–Al": 2.79, "Mg–Ag": 2.79, "Mg–Au": 2.79}, "neighbours": {"Mg": "4 Ag at 2.79 Å, 4 Au at 2.79 Å and 6 Al at 3.22 Å", "Ag": "4 Mg at 2.79 Å, 4 Al at 2.79 Å and 6 Au at 3.22 Å", "Au": "4 Mg at 2.79 Å, 4 Al at 2.79 Å and 6 Ag at 3.22 Å", "Al": "4 Ag at 2.79 Å, 4 Au at 2.79 Å and 6 Mg at 3.22 Å"}, "lowest_mixture_of_other_formulas": [{"formula": "AuAl2", "space_group": "Fm-3m", "share_of_atoms": 0.375, "formation_energy_eV_per_atom": -0.483, "structure_is_from": "the Materials Project"}, {"formula": "Mg3AgAu2", "space_group": "P-3m1", "share_of_atoms": 0.225, "formation_energy_eV_per_atom": -0.493, "structure_is_from": "Alexandria"}, {"formula": "Mg3Ag13", "space_group": "P4mm", "share_of_atoms": 0.2, "formation_energy_eV_per_atom": -0.098, "structure_is_by_analogy": true}, {"formula": "Mg2AgAu", "space_group": "Fm-3m", "share_of_atoms": 0.2, "formation_energy_eV_per_atom": -0.433, "structure_is_from": "the Materials Project"}], "energy_above_that_mixture_meV_per_atom": 49}, "notes_on_the_results": {"notes": ["No lower state came from starting with parallel spins."]}, "run_times": {"relaxation_and_ground_state": ["The learned potential PET-MAD, first guess at the structure, which DFT may not use (4 atoms): 15 s on 4 vCPUs (AMD EPYC).", "Our DFT code, r²SCAN single point, 4 runs (4 atoms): from 5 s (5×5×5 k-mesh, spin-polarised) to 6 s (8×8×8 k-mesh, spin-polarised, light settings) on 4 vCPUs (AMD EPYC), summing to 22 s.", "Our DFT code, r²SCAN relaxation, 2 runs (4 atoms): 6 s (8×8×8 k-mesh, 2 steps) and 15 s (15×15×15 k-mesh, 4 steps) on 4 vCPUs (AMD EPYC).", "Our DFT code, r²SCAN single point with band energies (4 atoms, 9×9×9 k-mesh, bands at 132 k-points): 9 s on 4 vCPUs (AMD EPYC).", "Our DFT code, r²SCAN single point with density of states (4 atoms, 13×13×13 k-mesh): 12 s on 4 vCPUs (AMD EPYC).", "Our DFT code, r²SCAN+SOC single point with density of states (4 atoms, 13×13×13 k-mesh): 14 s on 16 vCPUs (AMD EPYC).", "Together these used 9.0 vCPU-minutes."]}}